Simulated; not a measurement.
{"formula": "Co2P5O15", "space_group": "P2/c", "property": "band gap", "method": {"name": "HSE06, without phonons or spin–orbit coupling", "program": "dft", "known_error": "In our tests HSE06 left no gap in two magnets that are measured to have one of about 1 eV or more."}, "notes": ["The calculation keeps the crystal's symmetry, so it could miss a gap that needs orbitals or charges to order, or atoms to pair.", "The remaining notes are on the crystal's structure and ground state.", "r²SCAN+U can choose the wrong magnetic order, or give one to a crystal that really has none."], "caution": "The crystal's structure or ground state is in some doubt; see the notes after the results.", "values": {"band_gap_eV": 0.0, "sizes_of_the_largest_moments_within_atomic_spheres_μB": {"Co": 2.91}}, "structure": {"cell": {"a": 5.236, "b": 7.953, "c": 13.302, "beta": 106.39}, "sites": [["Co", "4g", 0.0764, 0.21, 0.4727], ["P", "2e", 0, 0.4267, 0.25], ["P", "4g", 0.3554, 0.3242, 0.8916], ["P", "4g", 0.5097, 0.018, 0.3593], ["O", "2f", 0.5, 0.099, 0.25], ["O", "4g", 0.0669, 0.3351, 0.1633], ["O", "4g", 0.1607, 0.3022, 0.9531], ["O", "4g", 0.2001, 0.0099, 0.5838], ["O", "4g", 0.2468, 0.4489, 0.7965], ["O", "4g", 0.3556, 0.125, 0.4115], ["O", "4g", 0.3586, 0.1546, 0.8253], ["O", "4g", 0.3636, 0.3679, 0.5531]], "relaxed_in": "r²SCAN+U (U = 2.3 eV on Co)", "starting_structure": "a calculated one from the Materials Project"}, "ground_state": {"method": "r²SCAN+U", "program": "dft", "energy_above_hull_meV_per_atom": 29, "band_gap_eV": 0.0, "magnetic_order": "antiferromagnetic", "kind_of_order_is_decided_in_this_method": false}, "notes_on_the_results": {"notes": ["The remaining notes are on the crystal's structure and ground state.", "The magnetic order is undecided, since the lowest states are too close to rank with confidence.", "The ground state's Fermi level lies about 0.2 eV above a gap of about 0.5 eV, with 2 electrons between them for every 44 atoms, and about 0.2 eV below a gap of about 2.3 eV, with 2 holes between them for every 44 atoms. A functional without exact exchange, or a high symmetry, can spread out a carrier that the real crystal traps.", "The crystal comes out as a metal with its U, which suits insulators: a U favours moments, and an order of charges or orbitals that would open a gap can be missed."]}, "run_times": {"this_property": ["HSE06 single point with band energies, 2 runs (44 atoms, 30 k-points, bands at 6 k-points, spin-polarised): 2.4 to 2.7 min each on 32 vCPUs (AMD EPYC).", "PBEsol+U single point, 2 runs (44 atoms, 6 k-points, spin-polarised): 19 to 37 s each on 4 vCPUs.", "PBEsol+U search for the lowest filling of the orbitals (44 atoms, 6 k-points, spin-polarised, light settings): 5.5 min on 4 vCPUs (Intel Xeon 6975P-C).", "Together these used 3.1 vCPU-hours."]}}